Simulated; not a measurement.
{"material": "amorphous Al₀.₆Be₀.₄O₁.₃ on 4H-SiC", "family": "amorphous insulators on GaN and silicon carbide", "design": {"channel": "4H-SiC", "host": "Al", "guest": "Be", "share": 0.4, "nitrogen": 0}, "what": "one periodic stack of amorphous Al₀.₆Be₀.₄O₁.₃ and 4H-SiC(0001), with two interfaces", "formula": "Al32Be21C120H24O81Si120", "method": "Quenched from the melt with the learned potential PET-MAD, and partly relaxed in r²SCAN with the channel's inner planes held. The barriers use this stack's line-up, HSE06 edges for the channel, and dielectric-dependent PBE0 edges for the vibrating glass. The channel is two mirrored halves, whose backs are capped with hydrogen and face each other across a gap.", "check_against_measurements": {"summary": "Barriers for holes were compared with 18 photoemission values from three groups, mostly of simple oxides on GaN. A change of insulator within one group's values was 0.63 eV off, against 1.03 eV for predicting no change, but among the metal oxides alone it was hardly better than predicting no change. Barriers for electrons failed the same check (1.6 eV off, no better than no change), and oxynitrides, the interface's own dipole and the other properties are unchecked.", "properties": {"barrier for holes": {"bar": "missed, with an error in a change of 0.63 eV, where 0.5 was allowed and predicting no change gives 1.03", "least_change_taken_as_resolved": "0.65 eV"}}, "failed": {"barrier for electrons": "an error in a change of 1.63 eV, against a bar of 0.50 and 1.60 for predicting no change"}}, "known_limit": "Against 12 measured cases on GaN and SiC, ten of this method's conduction edges were within about 0.8 eV, as often high as low. MgO's was about 3 eV too low, and that of an oxide of Al and Ti 1.5 eV too high. So a change in the barrier for electrons between insulators was no better than predicting none.", "caveats": ["By our own rule, a cell is partly crystallised if its cations' strongest Bragg peak is over half a perfect crystal's. Glassy ones have 0.15 to 0.4 of it, and some lie between.", "The hybrid's gaps of these glasses can miss those of real films by about 2 eV either way. Silica's is 9.9 eV against a measured 8.9 (Afanas'ev and Stesmans, 2000), and MgO's barriers on GaN are 2.3 eV for holes and 0.1 for electrons, against a measured 1.2 and 2.8 (Supardan and colleagues, 2019)."], "against_photoemission": "This very pair wasn't compared. In the check's Al₂O₃ on 4H-SiC, the insulator's conduction edge over the channel's valence edge is 0.82 eV below one group's measured value, and the barrier for holes is 0.71 eV above one group's measured value. This design may miss by another amount.", "quench_ps": 13.8, "partly_crystallised": false, "strongest_bragg_peak_of_the_cations": 0.288, "barriers_ev": {"electrons": 1.554, "holes": 2.962}, "r2scan_gap_at_one_k_point_ev": 2.465, "largest_force_left_ev_angstrom": 0.031, "structure_from_learned_potential": {"lattice_angstrom": [[9.228, 5.328, 0.0], [-9.228, 5.328, 0.0], [0.0, 0.0, 44.333]], "sites_fractional": [["Si", 0.0064, 0.5016, 0.618], ["Si", 0.1712, 0.8349, 0.6188], ["Si", 0.001, 0.0006, 0.6197], ["Si", 0.1678, 0.3343, 0.619], ["Si", 0.3373, 0.6675, 0.6157], ["Si", 0.3333, 0.166, 0.6191], ["Si", 0.5031, 0.5022, 0.6175], ["Si", 0.6617, 0.8309, 0.6198], ["Si", 0.5087, 0.0055, 0.6175], ["Si", 0.6651, 0.3342, 0.6196], ["Si", 0.839, 0.671, 0.62], ["Si", 0.8359, 0.1758, 0.6168], ["C", 0.1697, 0.6683, 0.6033], ["C", 0.3377, 0.0019, 0.6048], ["C", 0.1674, 0.1672, 0.6048], ["C", 0.336, 0.4998, 0.6038], ["C", 0.5021, 0.8359, 0.6033], ["C", 0.5008, 0.3347, 0.6047], ["C", 0.6706, 0.6699, 0.6049], ["C", 0.8311, 0.001, 0.6063], ["C", 0.6688, 0.1729, 0.603], ["C", 0.8354, 0.5008, 0.6061], ["C", 0.0038, 0.8355, 0.6047], ["C", 0.0043, 0.3363, 0.6029], ["Si", 0.1668, 0.6669, 0.561], ["Si", 0.3338, 0.0002, 0.5618], ["Si", 0.1666, 0.1666, 0.5619], ["Si", 0.3334, 0.4993, 0.5612], ["Si", 0.5006, 0.834, 0.561], ["Si", 0.5001, 0.3334, 0.5616], ["Si", 0.6677, 0.6677, 0.5618], ["Si", 0.8326, 0.9997, 0.5623], ["Si", 0.6669, 0.1682, 0.561], ["Si", 0.8335, 0.4999, 0.5622], ["Si", 0.0006, 0.8337, 0.562], ["Si", 0.0008, 0.3339, 0.561], ["C", 0.1667, 0.5, 0.5473], ["C", 0.3333, 0.8333, 0.5473], ["C", 0.1667, 1.0, 0.5473], ["C", 0.3333, 0.3333, 0.5473], ["C", 0.5, 0.6667, 0.5473], ["C", 0.5, 0.1667, 0.5473], ["C", 0.6667, 0.5, 0.5473], ["C", 0.8333, 0.8333, 0.5473], ["C", 0.6667, 1.0, 0.5473], ["C", 0.8333, 0.3333, 0.5473], ["C", 0.0, 0.6667, 0.5473], ["C", 0.0, 0.1667, 0.5473], ["Si", 0.1667, 0.5, 0.5046], ["Si", 0.3333, 0.8333, 0.5046], ["Si", 0.1667, 1.0, 0.5046], ["Si", 0.3333, 0.3333, 0.5046], ["Si", 0.5, 0.6667, 0.5046], ["Si", 0.5, 0.1667, 0.5046], ["Si", 0.6667, 0.5, 0.5046], ["Si", 0.8333, 0.8333, 0.5046], ["Si", 0.6667, 1.0, 0.5046], ["Si", 0.8333, 0.3333, 0.5046], ["Si", 0.0, 0.6667, 0.5046], ["Si", 0.0, 0.1667, 0.5046], ["C", 0.1667, 0.6667, 0.4903], ["C", 0.3333, 0.0, 0.4903], ["C", 0.1667, 0.1667, 0.4903], ["C", 0.3333, 0.5, 0.4903], ["C", 0.5, 0.8333, 0.4903], ["C", 0.5, 0.3333, 0.4903], ["C", 0.6667, 0.6667, 0.4903], ["C", 0.8333, 0.0, 0.4903], ["C", 0.6667, 0.1667, 0.4903], ["C", 0.8333, 0.5, 0.4903], ["C", 0.0, 0.8333, 0.4903], ["C", 0.0, 0.3333, 0.4903], ["Si", 0.1667, 0.6667, 0.4478], ["Si", 0.3333, 0.0, 0.4478], ["Si", 0.1667, 0.1667, 0.4478], ["Si", 0.3333, 0.5, 0.4478], ["Si", 0.5, 0.8333, 0.4478], ["Si", 0.5, 0.3333, 0.4478], ["Si", 0.6667, 0.6667, 0.4478], ["Si", 0.8333, 0.0, 0.4478], ["Si", 0.6667, 0.1667, 0.4478], ["Si", 0.8333, 0.5, 0.4478], ["Si", 0.0, 0.8333, 0.4478], ["Si", 0.0, 0.3333, 0.4478], ["C", 1.0, 0.5, 0.4337], ["C", 0.1667, 0.8333, 0.4337], ["C", 0.0, 0.0, 0.4337], ["C", 0.1667, 0.3333, 0.4337], ["C", 0.3333, 0.6667, 0.4337], ["C", 0.3333, 0.1667, 0.4337], ["C", 0.5, 0.5, 0.4337], ["C", 0.6667, 0.8333, 0.4337], ["C", 0.5, 1.0, 0.4337], ["C", 0.6667, 0.3333, 0.4337], ["C", 0.8333, 0.6667, 0.4337], ["C", 0.8333, 0.1667, 0.4337], ["Si", 1.0, 0.5, 0.391], ["Si", 0.1667, 0.8333, 0.391], ["Si", 0.0, 0.0, 0.391], ["Si", 0.1667, 0.3333, 0.391], ["Si", 0.3333, 0.6667, 0.391], ["Si", 0.3333, 0.1667, 0.391], ["Si", 0.5, 0.5, 0.391], ["Si", 0.6667, 0.8333, 0.391], ["Si", 0.5, 1.0, 0.391], ["Si", 0.6667, 0.3333, 0.391], ["Si", 0.8333, 0.6667, 0.391], ["Si", 0.8333, 0.1667, 0.391], ["C", 0.1667, 0.6667, 0.3767], ["C", 0.3333, 0.0, 0.3767], ["C", 0.1667, 0.1667, 0.3767], ["C", 0.3333, 0.5, 0.3767], ["C", 0.5, 0.8333, 0.3767], ["C", 0.5, 0.3333, 0.3767], ["C", 0.6667, 0.6667, 0.3767], ["C", 0.8333, 0.0, 0.3767], ["C", 0.6667, 0.1667, 0.3767], ["C", 0.8333, 0.5, 0.3767], ["C", 0.0, 0.8333, 0.3767], ["C", 0.0, 0.3333, 0.3767], ["H", 0.1667, 0.6667, 0.3526], ["H", 0.3333, 0.0, 0.3526], ["H", 0.1667, 0.1667, 0.3526], ["H", 0.3333, 0.5, 0.3526], ["H", 0.5, 0.8333, 0.3526], ["H", 0.5, 0.3333, 0.3526], ["H", 0.6667, 0.6667, 0.3526], ["H", 0.8333, 0.0, 0.3526], ["H", 0.6667, 0.1667, 0.3526], ["H", 0.8333, 0.5, 0.3526], ["H", 0.0, 0.8333, 0.3526], ["H", 0.0, 0.3333, 0.3526], ["Si", 0.9995, 0.504, 0.9994], ["Si", 0.1624, 0.8321, 0.0028], ["Si", 0.002, 0.007, 0.9987], ["Si", 0.1655, 0.3343, 0.0028], ["Si", 0.3285, 0.6658, 0.0016], ["Si", 0.3398, 0.1778, 0.9984], ["Si", 0.4995, 0.5049, 0.0019], ["Si", 0.6673, 0.8393, 0.0009], ["Si", 0.492, 0.9945, 0.9988], ["Si", 0.6741, 0.3344, 0.9968], ["Si", 0.8299, 0.6687, 0.9998], ["Si", 0.8342, 0.1687, 0.9998], ["C", 0.1646, 0.6669, 0.0157], ["C", 0.3322, 0.0037, 0.013], ["C", 0.1695, 0.1692, 0.0143], ["C", 0.3319, 0.5007, 0.0156], ["C", 0.4979, 0.8338, 0.014], ["C", 0.5075, 0.3398, 0.0131], ["C", 0.6658, 0.6717, 0.0147], ["C", 0.8342, 0.0032, 0.0141], ["C", 0.6626, 0.1625, 0.0124], ["C", 0.8334, 0.5028, 0.0135], ["C", 0.997, 0.8366, 0.0136], ["C", 0.9981, 0.3361, 0.0143], ["Si", 0.1658, 0.666, 0.0575], ["Si", 0.3338, 0.0013, 0.0565], ["Si", 0.1673, 0.1667, 0.0568], ["Si", 0.333, 0.4999, 0.0577], ["Si", 0.4999, 0.8339, 0.057], ["Si", 0.502, 0.3345, 0.0562], ["Si", 0.6667, 0.6675, 0.0572], ["Si", 0.8336, 0.0006, 0.0568], ["Si", 0.6656, 0.1657, 0.056], ["Si", 0.833, 0.5003, 0.0562], ["Si", 0.999, 0.8339, 0.0566], ["Si", 0.9992, 0.3339, 0.0569], ["C", 0.1667, 0.5, 0.0709], ["C", 0.3333, 0.8333, 0.0709], ["C", 0.1667, 1.0, 0.0709], ["C", 0.3333, 0.3333, 0.0709], ["C", 0.5, 0.6667, 0.0709], ["C", 0.5, 0.1667, 0.0709], ["C", 0.6667, 0.5, 0.0709], ["C", 0.8333, 0.8333, 0.0709], ["C", 0.6667, 1.0, 0.0709], ["C", 0.8333, 0.3333, 0.0709], ["C", 0.0, 0.6667, 0.0709], ["C", 0.0, 0.1667, 0.0709], ["Si", 0.1667, 0.5, 0.1136], ["Si", 0.3333, 0.8333, 0.1136], ["Si", 0.1667, 1.0, 0.1136], ["Si", 0.3333, 0.3333, 0.1136], ["Si", 0.5, 0.6667, 0.1136], ["Si", 0.5, 0.1667, 0.1136], ["Si", 0.6667, 0.5, 0.1136], ["Si", 0.8333, 0.8333, 0.1136], ["Si", 0.6667, 1.0, 0.1136], ["Si", 0.8333, 0.3333, 0.1136], ["Si", 0.0, 0.6667, 0.1136], ["Si", 0.0, 0.1667, 0.1136], ["C", 0.1667, 0.6667, 0.1278], ["C", 0.3333, 0.0, 0.1278], ["C", 0.1667, 0.1667, 0.1278], ["C", 0.3333, 0.5, 0.1278], ["C", 0.5, 0.8333, 0.1278], ["C", 0.5, 0.3333, 0.1278], ["C", 0.6667, 0.6667, 0.1278], ["C", 0.8333, 0.0, 0.1278], ["C", 0.6667, 0.1667, 0.1278], ["C", 0.8333, 0.5, 0.1278], ["C", 0.0, 0.8333, 0.1278], ["C", 0.0, 0.3333, 0.1278], ["Si", 0.1667, 0.6667, 0.1704], ["Si", 0.3333, 0.0, 0.1704], ["Si", 0.1667, 0.1667, 0.1704], ["Si", 0.3333, 0.5, 0.1704], ["Si", 0.5, 0.8333, 0.1704], ["Si", 0.5, 0.3333, 0.1704], ["Si", 0.6667, 0.6667, 0.1704], ["Si", 0.8333, 0.0, 0.1704], ["Si", 0.6667, 0.1667, 0.1704], ["Si", 0.8333, 0.5, 0.1704], ["Si", 0.0, 0.8333, 0.1704], ["Si", 0.0, 0.3333, 0.1704], ["C", 1.0, 0.5, 0.1845], ["C", 0.1667, 0.8333, 0.1845], ["C", 0.0, 0.0, 0.1845], ["C", 0.1667, 0.3333, 0.1845], ["C", 0.3333, 0.6667, 0.1845], ["C", 0.3333, 0.1667, 0.1845], ["C", 0.5, 0.5, 0.1845], ["C", 0.6667, 0.8333, 0.1845], ["C", 0.5, 1.0, 0.1845], ["C", 0.6667, 0.3333, 0.1845], ["C", 0.8333, 0.6667, 0.1845], ["C", 0.8333, 0.1667, 0.1845], ["Si", 1.0, 0.5, 0.2272], ["Si", 0.1667, 0.8333, 0.2272], ["Si", 0.0, 0.0, 0.2272], ["Si", 0.1667, 0.3333, 0.2272], ["Si", 0.3333, 0.6667, 0.2272], ["Si", 0.3333, 0.1667, 0.2272], ["Si", 0.5, 0.5, 0.2272], ["Si", 0.6667, 0.8333, 0.2272], ["Si", 0.5, 1.0, 0.2272], ["Si", 0.6667, 0.3333, 0.2272], ["Si", 0.8333, 0.6667, 0.2272], ["Si", 0.8333, 0.1667, 0.2272], ["C", 0.1667, 0.6667, 0.2414], ["C", 0.3333, 0.0, 0.2414], ["C", 0.1667, 0.1667, 0.2414], ["C", 0.3333, 0.5, 0.2414], ["C", 0.5, 0.8333, 0.2414], ["C", 0.5, 0.3333, 0.2414], ["C", 0.6667, 0.6667, 0.2414], ["C", 0.8333, 0.0, 0.2414], ["C", 0.6667, 0.1667, 0.2414], ["C", 0.8333, 0.5, 0.2414], ["C", 0.0, 0.8333, 0.2414], ["C", 0.0, 0.3333, 0.2414], ["H", 0.1667, 0.6667, 0.2655], ["H", 0.3333, 0.0, 0.2655], ["H", 0.1667, 0.1667, 0.2655], ["H", 0.3333, 0.5, 0.2655], ["H", 0.5, 0.8333, 0.2655], ["H", 0.5, 0.3333, 0.2655], ["H", 0.6667, 0.6667, 0.2655], ["H", 0.8333, 0.0, 0.2655], ["H", 0.6667, 0.1667, 0.2655], ["H", 0.8333, 0.5, 0.2655], ["H", 0.0, 0.8333, 0.2655], ["H", 0.0, 0.3333, 0.2655], ["O", 0.648, 0.4892, 0.8571], ["O", 0.1704, 0.3407, 0.965], ["O", 0.8859, 0.8816, 0.8286], ["O", 0.2329, 0.8133, 0.8559], ["O", 0.3978, 0.326, 0.7037], ["O", 0.8612, 0.8485, 0.7118], ["O", 0.3886, 0.7112, 0.7592], ["Al", 0.1912, 0.6729, 0.6694], ["Al", 0.098, 0.7717, 0.8831], ["O", 0.8854, 0.4469, 0.8242], ["Al", 0.3853, 0.3233, 0.7805], ["O", 0.5033, 0.2775, 0.904], ["Al", 0.6606, 0.6734, 0.9471], ["O", 0.2032, 0.1862, 0.7647], ["O", 0.617, 0.684, 0.8069], ["O", 0.8378, 0.2139, 0.6531], ["Al", 0.8066, 0.2859, 0.9327], ["Be", 0.4784, 0.6403, 0.6699], ["O", 0.9729, 0.2882, 0.9157], ["Be", 0.7164, 0.0252, 0.7562], ["Al", 0.1575, 0.0075, 0.7508], ["Al", 0.0153, 0.8453, 0.806], ["Al", 0.4779, 0.626, 0.8949], ["Al", 0.9571, 0.5644, 0.7904], ["O", 0.6192, 0.8061, 0.6571], ["Be", 0.294, 0.5518, 0.8445], ["O", 0.5311, 0.7942, 0.9103], ["Be", 0.4422, 0.0992, 0.7464], ["O", 0.1124, 0.3453, 0.7943], ["O", 0.7975, 0.4541, 0.7643], ["O", 0.6455, 0.3198, 0.6578], ["O", 0.15, 0.0379, 0.7113], ["O", 0.4351, 0.6099, 0.7043], ["O", 0.1802, 0.8192, 0.6553], ["Al", 0.0851, 0.2824, 0.8861], ["Be", 0.3987, 0.1944, 0.9298], ["Al", 0.5949, 0.9339, 0.9353], ["Be", 0.8303, 0.8314, 0.7487], ["Al", 0.0242, 0.1898, 0.9428], ["O", 0.4771, 0.2344, 0.7658], ["O", 0.2904, 0.035, 0.9195], ["O", 0.3619, 0.2038, 0.9628], ["Be", 0.3015, 0.9759, 0.8458], ["O", 0.4716, 0.0754, 0.8579], ["O", 0.1079, 0.7411, 0.8032], ["Al", 0.067, 0.2474, 0.7596], ["Al", 0.5616, 0.4088, 0.6802], ["O", 0.9897, 0.8972, 0.7686], ["Al", 0.3545, 0.4445, 0.7233], ["O", 0.7012, 0.3247, 0.9613], ["O", 0.6585, 0.1035, 0.9172], ["O", 0.5079, 0.5114, 0.6553], ["O", 0.0743, 0.5487, 0.7644], ["Al", 0.8442, 0.6876, 0.695], ["Be", 0.2434, 0.7548, 0.8223], ["Al", 0.3212, 0.1371, 0.6937], ["O", 0.1345, 0.1796, 0.9117], ["O", 0.8519, 0.175, 0.9627], ["O", 0.8744, 0.1607, 0.7535], ["O", 0.0631, 0.9239, 0.8874], ["Be", 0.7271, 0.8441, 0.821], ["O", 0.4346, 0.4919, 0.761], ["O", 0.704, 0.8753, 0.7601], ["Be", 0.5464, 0.0286, 0.7147], ["Be", 0.0902, 0.6597, 0.9465], ["O", 0.0368, 0.5085, 0.6552], ["Al", 0.5687, 0.0354, 0.8293], ["O", 0.1631, 0.9954, 0.8312], ["O", 0.5587, 0.0235, 0.7539], ["O", 0.1551, 0.337, 0.6554], ["Be", 0.6863, 0.1759, 0.6704], ["O", 0.5948, 0.4422, 0.8011], ["Al", 0.035, 0.547, 0.7255], ["O", 0.6637, 0.8393, 0.9622], ["O", 0.7255, 0.6579, 0.7572], ["Be", 0.1569, 0.0472, 0.9091], ["Al", 0.0036, 0.3194, 0.6755], ["Al", 0.985, 0.0141, 0.6936], ["O", 0.9741, 0.168, 0.7007], ["O", 0.0057, 0.0337, 0.9626], ["O", 0.9259, 0.6416, 0.8747], ["O", 0.3379, 0.1648, 0.6554], ["O", 0.3163, 0.6511, 0.965], ["O", 0.9395, 0.6428, 0.722], ["Al", 0.8298, 0.5582, 0.8436], ["Be", 0.3777, 0.7157, 0.7164], ["O", 0.6261, 0.5994, 0.9106], ["Be", 0.8597, 0.2073, 0.7184], ["O", 0.0046, 0.5152, 0.9624], ["O", 0.5522, 0.0218, 0.6538], ["O", 0.3446, 0.3617, 0.818], ["O", 0.1557, 0.8108, 0.9661], ["Al", 0.0208, 0.99, 0.8545], ["O", 0.7495, 0.1898, 0.8581], ["O", 0.1696, 0.7377, 0.9167], ["O", 0.6889, 0.9586, 0.8333], ["O", 0.343, 0.6656, 0.6533], ["O", 0.1709, 0.3954, 0.8547], ["O", 0.6856, 0.5232, 0.7067], ["O", 0.4071, 0.9044, 0.8101], ["O", 0.9977, 0.9924, 0.6557], ["O", 0.7621, 0.3711, 0.9013], ["Al", 0.2231, 0.5318, 0.7767], ["O", 0.4639, 0.9557, 0.96], ["O", 0.4922, 0.5313, 0.9645], ["O", 0.6659, 0.1993, 0.8065], ["O", 0.9472, 0.3783, 0.708], ["O", 0.4819, 0.8675, 0.7031], ["O", 0.9655, 0.1197, 0.8627], ["O", 0.3161, 0.4915, 0.9106], ["Al", 0.6104, 0.1883, 0.8866], ["Be", 0.7751, 0.5509, 0.7387], ["Al", 0.3161, 0.5011, 0.9486], ["Al", 0.6531, 0.4543, 0.897], ["Al", 0.6455, 0.3223, 0.7835], ["Be", 0.1894, 0.3413, 0.8228], ["O", 0.2902, 0.9582, 0.7578], ["O", 0.2065, 0.6571, 0.7079], ["Al", 0.5213, 0.508, 0.8314], ["Be", 0.7879, 0.287, 0.8295], ["O", 0.808, 0.6718, 0.9633], ["Be", 0.5551, 0.8976, 0.6727], ["Be", 0.8093, 0.0833, 0.8533], ["O", 0.4452, 0.1019, 0.7114], ["O", 0.188, 0.4092, 0.7394], ["O", 0.7029, 0.1353, 0.7033], ["O", 0.841, 0.6723, 0.6564], ["Al", 0.3952, 0.8807, 0.7707], ["Al", 0.2915, 0.8956, 0.9385], ["O", 0.451, 0.5942, 0.8563], ["Al", 0.5645, 0.6893, 0.7655], ["O", 0.8552, 0.6525, 0.8082], ["O", 0.2656, 0.6141, 0.8155], ["Be", 0.7102, 0.6091, 0.7912]]}, "structure_after_r2scan": {"lattice_angstrom": [[9.228, 5.328, 0.0], [-9.228, 5.328, 0.0], [0.0, 0.0, 44.333]], "sites_fractional": [["Si", 0.0047, 0.4991, 0.6178], ["Si", 0.1702, 0.8323, 0.6187], ["Si", 0.0004, 0.9981, 0.6195], ["Si", 0.1663, 0.3317, 0.6187], ["Si", 0.3358, 0.6652, 0.6156], ["Si", 0.3325, 0.1637, 0.6189], ["Si", 0.5018, 0.4996, 0.6173], ["Si", 0.6607, 0.8283, 0.6196], ["Si", 0.5073, 0.0028, 0.6173], ["Si", 0.6641, 0.3318, 0.6193], ["Si", 0.8377, 0.6685, 0.6199], ["Si", 0.8347, 0.1729, 0.6166], ["C", 0.1685, 0.6659, 0.6032], ["C", 0.3367, 0.9996, 0.6048], ["C", 0.1667, 0.1651, 0.6047], ["C", 0.3349, 0.4978, 0.6037], ["C", 0.5009, 0.8334, 0.6032], ["C", 0.4996, 0.3324, 0.6045], ["C", 0.6695, 0.6673, 0.6048], ["C", 0.8307, 0.999, 0.6063], ["C", 0.6678, 0.1704, 0.6029], ["C", 0.8344, 0.4988, 0.6059], ["C", 0.0029, 0.8333, 0.6047], ["C", 0.0029, 0.334, 0.6028], ["Si", 0.1667, 0.6665, 0.561], ["Si", 0.3337, 0.9997, 0.5618], ["Si", 0.1665, 0.1662, 0.562], ["Si", 0.3333, 0.499, 0.5612], ["Si", 0.5003, 0.8336, 0.561], ["Si", 0.4999, 0.3331, 0.5617], ["Si", 0.6676, 0.6674, 0.5618], ["Si", 0.8324, 0.9993, 0.5623], ["Si", 0.6667, 0.1679, 0.561], ["Si", 0.8333, 0.4995, 0.5622], ["Si", 0.0006, 0.8333, 0.562], ["Si", 0.0006, 0.3336, 0.561], ["C", 0.1667, 0.5, 0.5473], ["C", 0.3333, 0.8333, 0.5473], ["C", 0.1667, 1.0, 0.5473], ["C", 0.3333, 0.3333, 0.5473], ["C", 0.5, 0.6667, 0.5473], ["C", 0.5, 0.1667, 0.5473], ["C", 0.6667, 0.5, 0.5473], ["C", 0.8333, 0.8333, 0.5473], ["C", 0.6667, 1.0, 0.5473], ["C", 0.8333, 0.3333, 0.5473], ["C", 0.0, 0.6667, 0.5473], ["C", 0.0, 0.1667, 0.5473], ["Si", 0.1667, 0.5, 0.5046], ["Si", 0.3333, 0.8333, 0.5046], ["Si", 0.1667, 1.0, 0.5046], ["Si", 0.3333, 0.3333, 0.5046], ["Si", 0.5, 0.6667, 0.5046], ["Si", 0.5, 0.1667, 0.5046], ["Si", 0.6667, 0.5, 0.5046], ["Si", 0.8333, 0.8333, 0.5046], ["Si", 0.6667, 1.0, 0.5046], ["Si", 0.8333, 0.3333, 0.5046], ["Si", 0.0, 0.6667, 0.5046], ["Si", 0.0, 0.1667, 0.5046], ["C", 0.1667, 0.6667, 0.4903], ["C", 0.3333, 0.0, 0.4903], ["C", 0.1667, 0.1667, 0.4903], ["C", 0.3333, 0.5, 0.4903], ["C", 0.5, 0.8333, 0.4903], ["C", 0.5, 0.3333, 0.4903], ["C", 0.6667, 0.6667, 0.4903], ["C", 0.8333, 0.0, 0.4903], ["C", 0.6667, 0.1667, 0.4903], ["C", 0.8333, 0.5, 0.4903], ["C", 0.0, 0.8333, 0.4903], ["C", 0.0, 0.3333, 0.4903], ["Si", 0.1667, 0.6667, 0.4478], ["Si", 0.3333, 0.0, 0.4478], ["Si", 0.1667, 0.1667, 0.4478], ["Si", 0.3333, 0.5, 0.4478], ["Si", 0.5, 0.8333, 0.4478], ["Si", 0.5, 0.3333, 0.4478], ["Si", 0.6667, 0.6667, 0.4478], ["Si", 0.8333, 0.0, 0.4478], ["Si", 0.6667, 0.1667, 0.4478], ["Si", 0.8333, 0.5, 0.4478], ["Si", 0.0, 0.8333, 0.4478], ["Si", 0.0, 0.3333, 0.4478], ["C", 1.0, 0.5, 0.4337], ["C", 0.1667, 0.8333, 0.4337], ["C", 0.0, 0.0, 0.4337], ["C", 0.1667, 0.3333, 0.4337], ["C", 0.3333, 0.6667, 0.4337], ["C", 0.3333, 0.1667, 0.4337], ["C", 0.5, 0.5, 0.4337], ["C", 0.6667, 0.8333, 0.4337], ["C", 0.5, 1.0, 0.4337], ["C", 0.6667, 0.3333, 0.4337], ["C", 0.8333, 0.6667, 0.4337], ["C", 0.8333, 0.1667, 0.4337], ["Si", 1.0, 0.5, 0.391], ["Si", 0.1667, 0.8333, 0.391], ["Si", 0.0, 0.0, 0.391], ["Si", 0.1667, 0.3333, 0.391], ["Si", 0.3333, 0.6667, 0.391], ["Si", 0.3333, 0.1667, 0.391], ["Si", 0.5, 0.5, 0.391], ["Si", 0.6667, 0.8333, 0.391], ["Si", 0.5, 1.0, 0.391], ["Si", 0.6667, 0.3333, 0.391], ["Si", 0.8333, 0.6667, 0.391], ["Si", 0.8333, 0.1667, 0.391], ["C", 0.1667, 0.6667, 0.3767], ["C", 0.3333, 0.0, 0.3767], ["C", 0.1667, 0.1667, 0.3767], ["C", 0.3333, 0.5, 0.3767], ["C", 0.5, 0.8333, 0.3767], ["C", 0.5, 0.3333, 0.3767], ["C", 0.6667, 0.6667, 0.3767], ["C", 0.8333, 0.0, 0.3767], ["C", 0.6667, 0.1667, 0.3767], ["C", 0.8333, 0.5, 0.3767], ["C", 0.0, 0.8333, 0.3767], ["C", 0.0, 0.3333, 0.3767], ["H", 0.1667, 0.6667, 0.3526], ["H", 0.3333, 0.0, 0.3526], ["H", 0.1667, 0.1667, 0.3526], ["H", 0.3333, 0.5, 0.3526], ["H", 0.5, 0.8333, 0.3526], ["H", 0.5, 0.3333, 0.3526], ["H", 0.6667, 0.6667, 0.3526], ["H", 0.8333, 0.0, 0.3526], ["H", 0.6667, 0.1667, 0.3526], ["H", 0.8333, 0.5, 0.3526], ["H", 0.0, 0.8333, 0.3526], ["H", 0.0, 0.3333, 0.3526], ["Si", 0.9982, 0.5013, 0.9993], ["Si", 0.1611, 0.8298, 0.0026], ["Si", 0.0005, 0.0043, 0.9986], ["Si", 0.1638, 0.3316, 0.0024], ["Si", 0.3271, 0.6637, 0.0013], ["Si", 0.338, 0.1749, 0.9982], ["Si", 0.4981, 0.5021, 0.0017], ["Si", 0.6663, 0.8364, 0.0008], ["Si", 0.491, 0.9921, 0.9988], ["Si", 0.6726, 0.3317, 0.9965], ["Si", 0.8288, 0.666, 0.9994], ["Si", 0.8328, 0.1662, 0.9998], ["C", 0.1638, 0.6652, 0.0157], ["C", 0.331, 0.0014, 0.0128], ["C", 0.1682, 0.1671, 0.0142], ["C", 0.3303, 0.4984, 0.0153], ["C", 0.497, 0.8315, 0.0138], ["C", 0.5061, 0.3374, 0.0129], ["C", 0.6647, 0.6691, 0.0146], ["C", 0.8328, 0.0008, 0.014], ["C", 0.6615, 0.1605, 0.0123], ["C", 0.8321, 0.5004, 0.0133], ["C", 0.996, 0.8343, 0.0134], ["C", 0.9971, 0.3337, 0.0142], ["Si", 0.1657, 0.6656, 0.0574], ["Si", 0.3336, 0.0009, 0.0563], ["Si", 0.1671, 0.1663, 0.0566], ["Si", 0.3327, 0.4995, 0.0575], ["Si", 0.4997, 0.8334, 0.0568], ["Si", 0.5019, 0.3343, 0.0561], ["Si", 0.6666, 0.6671, 0.057], ["Si", 0.8333, 0.0001, 0.0567], ["Si", 0.6653, 0.1651, 0.0559], ["Si", 0.8328, 0.4999, 0.0561], ["Si", 0.9987, 0.8336, 0.0565], ["Si", 0.9991, 0.3335, 0.0568], ["C", 0.1667, 0.5, 0.0709], ["C", 0.3333, 0.8333, 0.0709], ["C", 0.1667, 1.0, 0.0709], ["C", 0.3333, 0.3333, 0.0709], ["C", 0.5, 0.6667, 0.0709], ["C", 0.5, 0.1667, 0.0709], ["C", 0.6667, 0.5, 0.0709], ["C", 0.8333, 0.8333, 0.0709], ["C", 0.6667, 1.0, 0.0709], ["C", 0.8333, 0.3333, 0.0709], ["C", 0.0, 0.6667, 0.0709], ["C", 0.0, 0.1667, 0.0709], ["Si", 0.1667, 0.5, 0.1136], ["Si", 0.3333, 0.8333, 0.1136], ["Si", 0.1667, 1.0, 0.1136], ["Si", 0.3333, 0.3333, 0.1136], ["Si", 0.5, 0.6667, 0.1136], ["Si", 0.5, 0.1667, 0.1136], ["Si", 0.6667, 0.5, 0.1136], ["Si", 0.8333, 0.8333, 0.1136], ["Si", 0.6667, 1.0, 0.1136], ["Si", 0.8333, 0.3333, 0.1136], ["Si", 0.0, 0.6667, 0.1136], ["Si", 0.0, 0.1667, 0.1136], ["C", 0.1667, 0.6667, 0.1278], ["C", 0.3333, 0.0, 0.1278], ["C", 0.1667, 0.1667, 0.1278], ["C", 0.3333, 0.5, 0.1278], ["C", 0.5, 0.8333, 0.1278], ["C", 0.5, 0.3333, 0.1278], ["C", 0.6667, 0.6667, 0.1278], ["C", 0.8333, 0.0, 0.1278], ["C", 0.6667, 0.1667, 0.1278], ["C", 0.8333, 0.5, 0.1278], ["C", 0.0, 0.8333, 0.1278], ["C", 0.0, 0.3333, 0.1278], ["Si", 0.1667, 0.6667, 0.1704], ["Si", 0.3333, 0.0, 0.1704], ["Si", 0.1667, 0.1667, 0.1704], ["Si", 0.3333, 0.5, 0.1704], ["Si", 0.5, 0.8333, 0.1704], ["Si", 0.5, 0.3333, 0.1704], ["Si", 0.6667, 0.6667, 0.1704], ["Si", 0.8333, 0.0, 0.1704], ["Si", 0.6667, 0.1667, 0.1704], ["Si", 0.8333, 0.5, 0.1704], ["Si", 0.0, 0.8333, 0.1704], ["Si", 0.0, 0.3333, 0.1704], ["C", 1.0, 0.5, 0.1845], ["C", 0.1667, 0.8333, 0.1845], ["C", 0.0, 0.0, 0.1845], ["C", 0.1667, 0.3333, 0.1845], ["C", 0.3333, 0.6667, 0.1845], ["C", 0.3333, 0.1667, 0.1845], ["C", 0.5, 0.5, 0.1845], ["C", 0.6667, 0.8333, 0.1845], ["C", 0.5, 1.0, 0.1845], ["C", 0.6667, 0.3333, 0.1845], ["C", 0.8333, 0.6667, 0.1845], ["C", 0.8333, 0.1667, 0.1845], ["Si", 1.0, 0.5, 0.2272], ["Si", 0.1667, 0.8333, 0.2272], ["Si", 0.0, 0.0, 0.2272], ["Si", 0.1667, 0.3333, 0.2272], ["Si", 0.3333, 0.6667, 0.2272], ["Si", 0.3333, 0.1667, 0.2272], ["Si", 0.5, 0.5, 0.2272], ["Si", 0.6667, 0.8333, 0.2272], ["Si", 0.5, 1.0, 0.2272], ["Si", 0.6667, 0.3333, 0.2272], ["Si", 0.8333, 0.6667, 0.2272], ["Si", 0.8333, 0.1667, 0.2272], ["C", 0.1667, 0.6667, 0.2414], ["C", 0.3333, 0.0, 0.2414], ["C", 0.1667, 0.1667, 0.2414], ["C", 0.3333, 0.5, 0.2414], ["C", 0.5, 0.8333, 0.2414], ["C", 0.5, 0.3333, 0.2414], ["C", 0.6667, 0.6667, 0.2414], ["C", 0.8333, 0.0, 0.2414], ["C", 0.6667, 0.1667, 0.2414], ["C", 0.8333, 0.5, 0.2414], ["C", 0.0, 0.8333, 0.2414], ["C", 0.0, 0.3333, 0.2414], ["H", 0.1667, 0.6667, 0.2655], ["H", 0.3333, 0.0, 0.2655], ["H", 0.1667, 0.1667, 0.2655], ["H", 0.3333, 0.5, 0.2655], ["H", 0.5, 0.8333, 0.2655], ["H", 0.5, 0.3333, 0.2655], ["H", 0.6667, 0.6667, 0.2655], ["H", 0.8333, 0.0, 0.2655], ["H", 0.6667, 0.1667, 0.2655], ["H", 0.8333, 0.5, 0.2655], ["H", 0.0, 0.8333, 0.2655], ["H", 0.0, 0.3333, 0.2655], ["O", 0.6435, 0.4769, 0.857], ["O", 0.168, 0.3372, 0.9646], ["O", 0.8788, 0.8673, 0.8286], ["O", 0.2294, 0.8031, 0.8561], ["O", 0.3933, 0.318, 0.7034], ["O", 0.8586, 0.8399, 0.7116], ["O", 0.3839, 0.7003, 0.7594], ["Al", 0.1885, 0.6681, 0.6694], ["Al", 0.095, 0.7602, 0.8834], ["O", 0.8785, 0.4325, 0.824], ["Al", 0.3816, 0.313, 0.7802], ["O", 0.4981, 0.2686, 0.9037], ["Al", 0.6589, 0.6687, 0.9467], ["O", 0.1986, 0.1753, 0.7645], ["O", 0.6113, 0.6706, 0.8067], ["O", 0.8359, 0.2105, 0.6529], ["Al", 0.8009, 0.2769, 0.9325], ["Be", 0.4758, 0.6339, 0.6699], ["O", 0.9664, 0.2784, 0.9151], ["Be", 0.7123, 0.0146, 0.7561], ["Al", 0.1528, 0.9967, 0.7507], ["Al", 0.0091, 0.8319, 0.8061], ["Al", 0.4782, 0.6194, 0.8945], ["Al", 0.9517, 0.5516, 0.7904], ["O", 0.6169, 0.8014, 0.6567], ["Be", 0.2882, 0.5386, 0.8449], ["O", 0.537, 0.7892, 0.9099], ["Be", 0.4364, 0.0881, 0.7462], ["O", 0.1074, 0.334, 0.7942], ["O", 0.7917, 0.4421, 0.7641], ["O", 0.6429, 0.3159, 0.6573], ["O", 0.1471, 0.0289, 0.7111], ["O", 0.4308, 0.6012, 0.7042], ["O", 0.1794, 0.8152, 0.6551], ["Al", 0.0728, 0.2661, 0.8853], ["Be", 0.3936, 0.188, 0.9297], ["Al", 0.5928, 0.9264, 0.9354], ["Be", 0.8261, 0.8205, 0.7487], ["Al", 0.0218, 0.1854, 0.9427], ["O", 0.4717, 0.2226, 0.7656], ["O", 0.2856, 0.0284, 0.9196], ["O", 0.3595, 0.2004, 0.9626], ["Be", 0.2941, 0.9652, 0.8461], ["O", 0.4645, 0.0654, 0.8578], ["O", 0.1023, 0.7286, 0.8034], ["Al", 0.0635, 0.2374, 0.7595], ["Al", 0.5567, 0.401, 0.6798], ["O", 0.9855, 0.8855, 0.7685], ["Al", 0.3503, 0.4358, 0.7232], ["O", 0.6989, 0.3206, 0.9609], ["O", 0.6523, 0.094, 0.917], ["O", 0.5054, 0.5063, 0.6551], ["O", 0.0697, 0.5387, 0.7643], ["Al", 0.8402, 0.6784, 0.6948], ["Be", 0.2382, 0.743, 0.8225], ["Al", 0.3182, 0.1291, 0.6934], ["O", 0.1287, 0.1705, 0.9112], ["O", 0.8489, 0.1705, 0.9625], ["O", 0.871, 0.1495, 0.753], ["O", 0.0575, 0.9117, 0.8878], ["Be", 0.7193, 0.8289, 0.8214], ["O", 0.4315, 0.4814, 0.7606], ["O", 0.6993, 0.8642, 0.7598], ["Be", 0.5431, 0.0201, 0.7146], ["Be", 0.0959, 0.6539, 0.9471], ["O", 0.0349, 0.5048, 0.6549], ["Al", 0.5611, 0.0222, 0.8294], ["O", 0.1558, 0.9824, 0.8315], ["O", 0.5541, 0.0126, 0.7536], ["O", 0.1526, 0.3331, 0.655], ["Be", 0.6841, 0.1689, 0.6703], ["O", 0.5891, 0.4292, 0.8007], ["Al", 0.0314, 0.538, 0.7255], ["O", 0.6623, 0.8348, 0.9621], ["O", 0.7215, 0.647, 0.7571], ["Be", 0.1493, 0.0365, 0.9095], ["Al", 0.0015, 0.313, 0.6753], ["Al", 0.9825, 0.0055, 0.6934], ["O", 0.9699, 0.1588, 0.6999], ["O", 0.0031, 0.0296, 0.9624], ["O", 0.9241, 0.6304, 0.8742], ["O", 0.3378, 0.1614, 0.6553], ["O", 0.312, 0.6473, 0.9646], ["O", 0.9348, 0.6322, 0.7217], ["Al", 0.8255, 0.5455, 0.8436], ["Be", 0.3737, 0.7071, 0.716], ["O", 0.625, 0.5911, 0.9104], ["Be", 0.8572, 0.1975, 0.718], ["O", 0.0036, 0.5101, 0.9624], ["O", 0.5508, 0.0169, 0.6536], ["O", 0.3398, 0.3504, 0.8176], ["O", 0.1546, 0.8067, 0.9659], ["Al", 0.0128, 0.9749, 0.8547], ["O", 0.7407, 0.1748, 0.8578], ["O", 0.1712, 0.731, 0.9169], ["O", 0.6798, 0.9431, 0.8334], ["O", 0.3405, 0.6617, 0.6533], ["O", 0.165, 0.3803, 0.8546], ["O", 0.6813, 0.5146, 0.7063], ["O", 0.4009, 0.893, 0.8099], ["O", 0.9975, 0.9887, 0.6555], ["O", 0.7564, 0.3597, 0.9007], ["Al", 0.2175, 0.5209, 0.777], ["O", 0.4619, 0.9504, 0.9599], ["O", 0.4902, 0.529, 0.9642], ["O", 0.659, 0.1853, 0.8063], ["O", 0.9446, 0.3699, 0.7079], ["O", 0.4782, 0.8594, 0.7028], ["O", 0.9544, 0.1028, 0.8627], ["O", 0.3169, 0.4905, 0.9107], ["Al", 0.6033, 0.1774, 0.8864], ["Be", 0.7704, 0.5398, 0.7384], ["Al", 0.314, 0.498, 0.9485], ["Al", 0.649, 0.4443, 0.897], ["Al", 0.6401, 0.3094, 0.7833], ["Be", 0.1842, 0.328, 0.8226], ["O", 0.2855, 0.9468, 0.7574], ["O", 0.2027, 0.6491, 0.7078], ["Al", 0.5161, 0.4943, 0.8313], ["Be", 0.7812, 0.2725, 0.8293], ["O", 0.8057, 0.6673, 0.963], ["Be", 0.5523, 0.8919, 0.6724], ["Be", 0.7984, 0.0666, 0.8535], ["O", 0.4419, 0.0936, 0.7112], ["O", 0.1841, 0.3996, 0.7395], ["O", 0.6997, 0.126, 0.703], ["O", 0.8392, 0.6683, 0.6562], ["Al", 0.3906, 0.8698, 0.7706], ["Al", 0.2897, 0.8905, 0.9384], ["O", 0.4466, 0.5818, 0.8561], ["Al", 0.5599, 0.6786, 0.7655], ["O", 0.8496, 0.6391, 0.8081], ["O", 0.2597, 0.6017, 0.8159], ["Be", 0.7049, 0.5956, 0.791]]}, "definitions": "The barrier for holes is the channel's valence edge less the insulator's, and that for electrons is the insulator's conduction edge less the channel's. By our own rule, the glass's valence edge passes over one filled level for every 20 anions, which in oxides usually puts it 0.2 to 0.7 eV under the highest, and with nitrogen can put it further. Its conduction edge passes over up to as many empty levels that are spread over fewer than ten atoms.", "run_times": ["r²SCAN and HSE06 on the channel's crystal (8 atoms): 8 s on 16 vCPUs (Intel Xeon).", "melt, quench and vibrations of the glass with PET-MAD, 6 runs (131 atoms): 3,506 to 3,653 s each on 4 vCPUs (AMD EPYC).", "r²SCAN relaxation of the glass in the DFT code, 6 runs (131 atoms): 141 to 347 s each on 16 vCPUs (AMD EPYC, Intel Xeon).", "levels of the glass in the DFT code, once with HSE06 and twice with dielectric-dependent PBE0, 6 runs (131 atoms): 194 to 247 s each on 16 vCPUs (AMD EPYC, Intel Xeon).", "melt and quench of the insulator on the channel with PET-MAD, 10 runs (302 atoms): 880 to 2,530 s each on 16 vCPUs (AMD EPYC, Intel Xeon).", "r²SCAN relaxation of the stack in the DFT code, 10 runs (398 atoms): 113 to 286 s each on 16 vCPUs (AMD EPYC, Intel Xeon)."]}